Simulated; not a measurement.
{"formula": "Pu5Ir3", "space_group": "I4/mcm", "property": "altermagnetism and spin splitting", "method": {"name": "r²SCAN", "program": "dft", "known_error": "Its classing of a given order agreed with a second analysis for all 137 antiferromagnets in our tests, so it is as sure as the calculated order and structure."}, "notes": ["These values belong to the calculated collinear order, which may well not be the real one, and another order would have others.", "The values leave out spin–orbit coupling.", "The remaining notes are on the crystal's structure and ground state.", "A partly filled 5f shell has several states in r²SCAN, and a calculation can end in one that is up to 0.1 eV per atom above the lowest, with another gap and another ranking of the magnetic orders. In our tests, r²SCAN's volumes for metals with moments on plutonium ran from 6% too small to 10% too large.", "The moments on plutonium are the spins alone, without the orbital moment, which opposes the spin and is usually as large or larger. The real moments on plutonium, and their order, may be quite different, and in many such metals they vanish. With five 5f electrons plutonium's real moment is about 1 μB at most, and with six it is zero, so a larger spin here doesn't mean a larger real moment.", "DFT can miss strong correlation in the 5f bands of plutonium, so the real states at the Fermi level may be quite different.", "r²SCAN can give a metal moments that are too large, or that the real one lacks, and can choose the wrong order."], "structure": {"cell": {"a": 10.912, "c": 6.025}, "sites": [["Pu", "4b", 0, 0.5, 0.25], ["Pu", "16k", 0.0865, 0.2173, 0], ["Ir", "4a", 0, 0, 0.25], ["Ir", "8h", 0.155, 0.655, 0]], "relaxed_in": "r²SCAN", "starting_structure": "a measured one from the Crystallography Open Database"}, "values": {"is_altermagnet": false, "largest_spin_moment_within_a_sphere_μB": 4.79, "best_other_order_less_best_altermagnet_meV_per_magnetic_atom": -47}, "ground_state": {"method": "r²SCAN", "program": "dft", "energy_above_hull_meV_per_atom": 0, "magnetic_order": "antiferromagnetic"}, "notes_on_the_results": {"notes": ["In the calculated order, spins are parallel out to 3.03 Å, and opposed in all of the Pu1–Pu2 pairs at 3.56 Å and in all of the Pu2–Pu2 pairs at 3.61 Å. An element's sites are numbered as they come in the structure. The real crystal's pattern can be another.", "It isn't an altermagnet, since a translation takes one spin's atoms to the other's, which makes the two spins' bands the same at every k-point. Of the orders that were searched, the best altermagnet lies 47 meV per Pu higher. That compares the best order of each sort on the structure and k-points of the search's rougher runs, and so leaves out what each gains by relaxing."]}}